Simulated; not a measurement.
{"reaction": "SnCl3(NEt2) → SnCl2(NEt2) + Cl", "what": "Loss of Cl from trichloro(diethylamido)tin as a radical, in the gas", "ligands": {"NEt2": "diethylamido"}, "about": "Each species is calculated as one uncharged molecule in vacuum, in its lowest form found, whatever its form in a real solid, liquid or vapour. Molecules are chosen to fill series, and some have never been made.", "series": ["Loss of Cl from MCl3(NEt2) as a radical, in the gas", "Loss of X from Sn(NEt2)X3 as a radical, in the gas", "Loss of Cl from SnCl3Z as a radical, in the gas"], "method": {"program": "The DFT code, in Gaussian basis sets, with all electrons and scalar relativity (X2C).", "structures": "Shapes, conformers and spins were searched with the learned potential OrbMol-v2. The lowest few of each spin were then relaxed in PBE0-D3(BJ), which also gave the harmonic vibrations. That used x2c-TZVPPall on C and H, and the energies' basis on other atoms.", "energies": "Single points on those structures, each with a search for lower electronic states, in x2c-TZVPPall (quadruple zeta from K on) with added diffuse functions, and with no counterpoise correction. Open shells are unrestricted, and so is a singlet where that lowers it. Each species has the spin that is lowest in ωB97M-V, which is the main method. ωB97M(2) is a double hybrid.", "CCSD(T)": "On restricted Hartree–Fock orbitals, in x2c-TZVPPall, plus MP2's change on going to x2c-QZVPPall with added diffuse functions. Hf to Hg instead have cc-pwCVTZ-PP and cc-pwCVQZ-PP, with core potentials. The valence is correlated, with any shells just under it, and the rest is frozen. It isn't extrapolated to a complete basis.", "thermal_terms": "An ideal gas at 1 bar, of rigid rotors with PBE0-D3(BJ)'s unscaled harmonic vibrations. The entropy of modes under about 100 cm⁻¹ is damped by Grimme's formula. Only one conformer counts, so entropies and free energies of floppy molecules are rough. All the methods share these terms, and the spin–orbit shift.", "charges_and_bond_orders": "Intrinsic charges and spin populations come from the DFT code's own form of intrinsic atomic orbitals, and bond orders are Wiberg–Mayer indices in similar orbitals.", "spin_orbit_coupling": "Its shift is that of self-consistent two-component PBE0, in a triple-zeta basis with spin–orbit core potentials on heavy atoms. A light degenerate radical has its first-order lowering instead, and a free F, Cl or Br atom has its hydride's shift plus that lowering (an atom's from the DFT code's built-in PBE atom)."}, "check_against_measurements": "On 36 measured main-group bond enthalpies (nearly all to H, halogens or alkyls, and none of them to Ga or In), ωB97M-V is off by a mean of 10 kJ/mol (3.1%), and passes the marks that were set beforehand. Its changes between like molecules are 18% off, and 40 of the 40 clear ones have the right sign. The other methods' mean errors are PBE0-D3(BJ) 4.7% on 39, r²SCAN-D4 5.4% on 39, ωB97M(2) 3.3%, CCSD(T) 3.3% on 38. Cases that the two ωB97M functionals were probably fitted to don't count for those.", "check_of_the_search": "Of 139 random reactions that were searched again, with 2.5 times the effort and other random starts, 0 of 263 species and 2 of 32 saddles came out over 4 kJ/mol lower. The largest fall in a barrier was 41 kJ/mol (13%). The reaction enthalpies moved by a mean of 0.1 kJ/mol (0.04%). That leaves out 1 whose repeat hadn't ended.", "products_less_reactants": {"enthalpy_at_298_K_kJ_per_mol": {"ωB97M-V": 329.5, "PBE0-D3(BJ)": 318.9, "r²SCAN-D4": 312.4, "ωB97M(2)": 335.2, "CCSD(T)": 324.2}, "agreement": "The 5 values agree on its sign. They span 23 kJ/mol, or 7% of ωB97M-V's.", "its_parts_kJ_per_mol": {"ωB97M-V electronic energy": 337.8, "spin–orbit shift": -3.6, "PBE0-D3(BJ) zero-point energy": -7.8, "heating to 298 K": 3.1}, "PBE0-D3(BJ)_entropy_at_298_K_J_per_mol_K": 147, "ωB97M-V_Gibbs_energy_at_1_bar_kJ_per_mol": {"298 K": 286, "500 K": 255, "700 K": 225}, "D3(BJ)_dispersion's_part_of_PBE0's_value_kJ_per_mol": 7.4}, "the_broken_bond_in_PBE0-D3(BJ)": {"ligand": "Cl", "distances_Å": {"Sn–Cl": 2.321}, "bond_order": 0.79, "relaxed_force_constant_N_per_m": 218, "ligand's_intrinsic_charge_e": -0.37, "ligand's_Bader_charge_e": -0.56, "electronic_energy_to_part_the_unrelaxed_fragments_kJ_per_mol": 359, "their_relaxation_afterwards_kJ_per_mol": {"the rest": -34, "the ligand": 0}}, "ceilings_on_the_rate": {"method": "A rough ceiling, as no path was searched: the equilibrium constant, times the rate at which the two products would rejoin if every collision of hard spheres 5 Å across did so, and at most kT/h. A barrier to rejoining, a change of spin or the need to line up makes the real rate lower, perhaps by powers of ten. It's the forward rate alone, in the high-pressure limit, so a small molecule at a reactor's pressure can be far slower, and a surface far faster. The rates aren't checked against measurements, and an error of 10 kJ/mol changes one 8-fold at 300 °C. The methods share their entropies, whose error can be tenfold too, and isn't in the spread.", "200 °C": {"log10_of_the_rate_per_s": {"ωB97M-V": -18.8, "PBE0-D3(BJ)": -17.6, "r²SCAN-D4": -16.9, "ωB97M(2)": -19.4, "CCSD(T)": -18.2}, "spread_across_methods_in_powers_of_ten": 2.5, "in_ωB97M-V": {"set_by": "the products' parting", "ΔH_kJ_per_mol": 330, "log10_of_the_prefactor_of_exp(−ΔH/RT)_per_s": 17.6}}, "300 °C": {"log10_of_the_rate_per_s": {"ωB97M-V": -12.4, "PBE0-D3(BJ)": -11.5, "r²SCAN-D4": -10.9, "ωB97M(2)": -13.0, "CCSD(T)": -12.0}, "spread_across_methods_in_powers_of_ten": 2.1, "in_ωB97M-V": {"set_by": "the products' parting", "ΔH_kJ_per_mol": 330, "log10_of_the_prefactor_of_exp(−ΔH/RT)_per_s": 17.6}}, "400 °C": {"log10_of_the_rate_per_s": {"ωB97M-V": -8.0, "PBE0-D3(BJ)": -7.2, "r²SCAN-D4": -6.7, "ωB97M(2)": -8.4, "CCSD(T)": -7.6}, "spread_across_methods_in_powers_of_ten": 1.8, "in_ωB97M-V": {"set_by": "the products' parting", "ΔH_kJ_per_mol": 330, "log10_of_the_prefactor_of_exp(−ΔH/RT)_per_s": 17.6}}}, "species": [{"species": "SnCl3(NEt2)", "name": "trichloro(diethylamido)tin", "formula": "C4H10Cl3NSn", "spin": "singlet", "starts_relaxed": {"by the learned potential": 32, "by DFT, until clearly higher": 3}, "in_PBE0-D3(BJ)": {"bonds_to_the_centre": [{"ligand": "Cl", "count": 2, "distances_Å": {"Sn–Cl": 2.304}, "bond_order": 0.84, "relaxed_force_constant_N_per_m": 236, "ligand's_intrinsic_charge_e": -0.35}, {"ligand": "Cl", "count": 1, "distances_Å": {"Sn–Cl": 2.321}, "bond_order": 0.79, "relaxed_force_constant_N_per_m": 218, "ligand's_intrinsic_charge_e": -0.37}, {"ligand": "NEt2", "count": 1, "distances_Å": {"Sn–N": 2.004}, "bond_order": 0.84, "relaxed_force_constant_N_per_m": 263, "ligand's_intrinsic_charge_e": -0.25}], "angles_degrees": {"Cl–Sn–Cl": [106, 108], "Cl–Sn–N": [109, 113, 114]}, "centre's_charge_e": {"intrinsic": 1.32, "Bader": 2.07}, "dipole_moment_D": 3.51, "highest_filled_level_eV": -7.08, "orbital_gap_eV": 4.87, "zero_point_energy_kJ_per_mol": 374.1, "entropy_at_298_K_J_per_mol_K": 495, "strongest_harmonic_infrared_bands_[cm⁻¹,km/mol]": [[382, 79], [389, 60], [1214, 45], [2995, 46], [3115, 61]], "atoms_Å": "Sn 0.000 0.000 0.000; Cl -1.785 -1.358 -0.526; Cl -0.859 1.773 1.205; Cl 1.361 -1.242 1.412; C 2.528 2.435 -0.683; C 1.332 2.116 -1.566; N 0.936 0.714 -1.622; C 1.907 -0.165 -2.257; C 1.359 -1.554 -2.496; H 2.752 3.502 -0.718; H 3.422 1.896 -0.999; H 2.325 2.174 0.359; H 0.471 2.704 -1.240; H 1.539 2.422 -2.598; H 2.847 -0.236 -1.693; H 2.157 0.297 -3.220; H 0.428 -1.518 -3.062; H 2.082 -2.155 -3.048; H 1.169 -2.086 -1.557"}}, {"species": "SnCl2(NEt2)", "name": "dichloro(diethylamido)tin", "formula": "C4H10Cl2NSn", "spin": "doublet", "⟨S²⟩_in_ωB97M-V": 0.755, "starts_relaxed": {"by the learned potential": 32, "by DFT, until clearly higher": 4}, "in_PBE0-D3(BJ)": {"bonds_to_the_centre": [{"ligand": "Cl", "count": 1, "distances_Å": {"Sn–Cl": 2.418}, "bond_order": 0.8, "relaxed_force_constant_N_per_m": 153, "ligand's_intrinsic_charge_e": -0.46}, {"ligand": "Cl", "count": 1, "distances_Å": {"Sn–Cl": 2.429}, "bond_order": 0.76, "relaxed_force_constant_N_per_m": 142, "ligand's_intrinsic_charge_e": -0.46}, {"ligand": "NEt2", "count": 1, "distances_Å": {"Sn–N": 2.338}, "bond_order": 0.47, "relaxed_force_constant_N_per_m": 69, "ligand's_intrinsic_charge_e": 0.25}], "angles_degrees": {"Cl–Sn–Cl": [98], "Cl–Sn–N": [85, 90]}, "centre's_charge_e": {"intrinsic": 0.68, "Bader": 1.21}, "centre's_intrinsic_spin_population": -0.02, "dipole_moment_D": 6.29, "highest_filled_level_eV": -6.87, "orbital_gap_eV": 3.13, "zero_point_energy_kJ_per_mol": 366.3, "entropy_at_298_K_J_per_mol_K": 477, "strongest_harmonic_infrared_bands_[cm⁻¹,km/mol]": [[301, 75], [318, 45], [1501, 22], [3030, 46], [3062, 22]], "atoms_Å": "Sn 0.000 0.000 0.000; Cl -1.784 0.723 -1.464; Cl -0.427 1.530 1.837; C -3.683 -0.387 1.433; C -2.882 -1.507 0.764; N -1.494 -1.411 1.115; C -1.116 -2.159 2.278; C 0.340 -2.033 2.665; H -3.624 -0.455 2.520; H -3.307 0.585 1.121; H -4.727 -0.476 1.134; H -3.277 -2.485 1.062; H -2.970 -1.393 -0.318; H -1.388 -3.210 2.100; H -1.763 -1.832 3.105; H 0.995 -2.389 1.868; H 0.595 -0.998 2.897; H 0.538 -2.636 3.552"}}, {"species": "Cl", "name": "chlorine atom", "formula": "Cl", "smiles": "[Cl]", "spin": "doublet", "⟨S²⟩_in_ωB97M-V": 0.752}], "run_times": ["search over shapes, conformers and spins, with the learned potential OrbMol-v2, 2 runs (18 to 19 atoms): 90 to 144 s each on 4 vCPUs (AMD EPYC).", "PBE0-D3(BJ) relaxations and vibrations, in the DFT code, 2 runs (18 to 19 atoms): 514 to 957 s each on 8 vCPUs (AMD EPYC).", "single points in four functionals, with PBE0's charges and bond orders, in the DFT code, 2 runs (18 to 19 atoms): 196 to 199 s each on 8 vCPUs (AMD EPYC).", "PBE0-D3(BJ) relaxations and vibrations, in the DFT code (1 atoms): 5 s on 4 vCPUs (Intel Xeon).", "single points in four functionals, with PBE0's charges and bond orders, in the DFT code (1 atoms): 7 s on 4 vCPUs (Intel Xeon).", "PBE0 single points without and with spin–orbit coupling, in the DFT code, 2 runs (18 to 19 atoms): 25 to 241 s each on 8 vCPUs (AMD EPYC).", "CCSD(T) in a triple-zeta basis, and MP2 in a quadruple-zeta one, in the DFT code (19 atoms): 414 s on 32 vCPUs (AMD EPYC).", "CCSD(T) in a triple-zeta basis, and MP2 in a quadruple-zeta one, in the DFT code (18 atoms): 47 s on one H200.", "PBE0 single points without and with spin–orbit coupling, in the DFT code (2 atoms): 3 s on 4 vCPUs (AMD EPYC).", "CCSD(T) in a triple-zeta basis, and MP2 in a quadruple-zeta one, in the DFT code (1 atoms): 4 s on 4 vCPUs (AMD EPYC).", "PBE0-D3(BJ) single points of the two unrelaxed fragments, in the DFT code (18 atoms): 26 s on 8 vCPUs (AMD EPYC)."]}